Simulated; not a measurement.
{"material": "GaN with Zn on 16.7% of the cation sites and Ti on 16.7% of the cation sites, stress-free", "series": ["GaN with 8 X on cation sites and 8 Ti on cation sites, in a cell of 48 formula units, stress-free: the element X changes", "GaN with n Zn on cation sites and n Ti on cation sites, in a cell of 48 formula units, stress-free: the number n changes", "GaN with 8 Zn on cation sites and 8 X on cation sites, in a cell of 48 formula units, stress-free: the element X changes"], "method": "Plane-wave PAW DFT in our DFT code, with static nuclei, in a neutral periodic cell of 48 formula units, Ga32Zn8Ti8N48. Structures were searched with the learned potential PET-MAD, which also proposed the steps, and relaxed on r²SCAN+rVV10's forces at the k-point (¼, ¼, ¼). Values in r²SCAN, PBEsol and LDA are each relaxed again in that functional, on its own lattice, and HSE06's are single points on the r²SCAN+rVV10 structures. Energies, gaps and charges are taken on four k-points that include Γ, after a search for lower electronic states, which also tries spin in the main method, and in the others if the gap is narrow. A gap is between the last filled and the first empty level there, a defect's included. The smooth cutoff is centred at 570 eV, or 510 eV in HSE06. The cell's size and c/a are free, and it keeps its hexagonal shape. The cations are in one fixed quasi-random arrangement. Coordinations are Hoppe's effective ones, with their weighted bond lengths. The dopants' and vacancies' sites aren't searched again in the reversed state, so it can differ in energy. Uniform reversal is a climbing elastic band on which the columns of atoms along c are held in step. The atoms are otherwise free. A barrier is its top over the starting state. That top wasn't tested for a second unstable direction, so a lower way may lie beside it. The polarisation is half the charge that a reversal moves along c, by Berry phases. Those phases, and the images' and the reversed state's energies, are at (¼, ¼, ¼). The steepest slope is the field along c at which the band's own path would run downhill throughout. Nothing is relaxed in a field, so it only estimates the intrinsic coercive field. Real films switch by nuclei and moving walls, at lower fields. The free path holds no atoms, and its barrier depends on the cell's size. It was searched with PET-MAD, on which its way between the saddles rests. The other methods have only the saddle that is highest in the main one.", "known_errors": ["The checks against measurements give mean differences, for r²SCAN+rVV10 unless another method is named. Our marks were set beforehand. A value's is in brackets, and changes between compositions or stresses have to be within 50% of their size, with 80% going the right way.", "The polarisation, against the remanent one of AlScN, AlBN, AlYN, AlGdN, GaScN and ZnMgO films: 7% off on 15 values (mark 10%); the changes are 37% off; 6 of 6 go the right way. This met our marks.", "The steepest slope of a uniform reversal's energy against its polarisation, in stress-free cells, against alloy films' coercive fields: 4.0 times as large on 9 values (mark 50%). This missed our marks. In clamped AlScN it's 6 times. Films switch by nuclei and moving walls.", "That slope's relative changes, against those of coercive fields: the changes are 39% off; 12 of 14 go the right way. This met our marks.", "Barriers have no measured values. Other dopants weren't checked, nor the effects of vacancies.", "VASP's r²SCAN+rVV10 differs by 1% on 6 barriers (of 228 meV per formula unit on average).", "In undoped crystals, on 24 barriers (of 409 meV per formula unit on average), the differences from the RPA are 3% for r²SCAN+rVV10, 4% for r²SCAN, 8% for PBEsol, 4% for LDA and 2% for HSE06.", "The free path is searched twice, the second time harder, and the lower sound one is kept. ", "Our DFT code warns that the Berry phases' mesh is coarse, but 2×2×4 k-points changed 7 polarisations by 0.2% at most.", "Another quasi-random arrangement of the dopants changed 12 uniform barriers by 4% on average, and 19 meV per formula unit at most."], "starting_state": {"r²SCAN+rVV10": {"a_A": 3.209, "c_A": 5.182, "c_over_a": 1.615, "mean_u": 0.3787, "least_and_most_buckling_of_a_column_A": [0.56, 0.68], "volume_per_cation_site_A3": 23.11, "by_element": {"Ga": {"coordination": 3.9, "bond_A": 1.944, "bader_charge_e": 1.66}, "Zn": {"coordination": 3.9, "bond_A": 2.022, "bader_charge_e": 1.12}, "Ti": {"coordination": 3.9, "bond_A": 1.925, "bader_charge_e": 2.04}, "N": {"coordination": 3.9, "bond_A": 1.952, "bader_charge_e": -1.64}}}, "gap_eV": {"r²SCAN+rVV10": 1.57, "HSE06": 2.47}}, "uniform_reversal": {"by the layered hexagonal structure": {"motion": "Each buckled layer flattens, and buckles the other way.", "barrier_meV_per_formula_unit": {"r²SCAN+rVV10": 305.4, "r²SCAN": 314.6, "PBEsol": 286.9, "LDA": 294.1, "HSE06": 312.6}, "polarisation_uC_per_cm2": {"r²SCAN+rVV10": 130.1, "r²SCAN": 129.6, "PBEsol": 130.0, "LDA": 132.6}, "steepest_slope_as_a_field_there_and_back_MV_per_cm": {"r²SCAN+rVV10": [28.4, 28.6], "r²SCAN": [29.0, 29.3], "PBEsol": [26.3, 27.1], "LDA": [27.1, 27.8]}, "reversed_state's_energy_meV_per_formula_unit": {"r²SCAN+rVV10": -0.3, "r²SCAN": -0.2, "PBEsol": -0.6, "LDA": -0.7}, "r²SCAN+rVV10": {"anions'_mean_travel_against_the_cations_A": 1.258, "effective_charge_of_an_anion_over_that_travel_e": -2.98, "images": {"charge_switched_uC_per_cm2": [0.0, 6.6, 17.1, 33.8, 58.8, 91.7, 129.9, 167.1, 200.4, 226.1, 243.1, 253.7, 260.3], "energy_meV_per_formula_unit": [0.0, 16.2, 59.2, 122.9, 201.0, 274.0, 305.4, 275.8, 204.2, 124.8, 59.8, 16.1, -0.3], "largest_force_left_eV_per_A": 0.07}}, "top": {"r²SCAN+rVV10": {"a_A": 3.346, "c_A": 4.606, "c_over_a": 1.377, "mean_u": 0.5003, "least_and_most_buckling_of_a_column_A": [-0.01, 0.01], "volume_per_cation_site_A3": 22.33, "by_element": {"Ga": {"coordination": 3.8, "bond_A": 1.959, "bader_charge_e": 1.7}, "Zn": {"coordination": 3.8, "bond_A": 2.032, "bader_charge_e": 1.15}, "Ti": {"coordination": 4.1, "bond_A": 1.964, "bader_charge_e": 2.06}, "N": {"coordination": 3.8, "bond_A": 1.97, "bader_charge_e": -1.67}}}, "gap_eV": {"r²SCAN+rVV10": 0.98, "HSE06": 1.94}}}}, "lowest_free_path_found": {"search": "PET-MAD relaxed 10 paths, towards 1 reversed state. The one that was kept, by its r²SCAN+rVV10 top, began as the route by the layered hexagonal structure, taken by single columns. It has 21 high summits in PET-MAD, of which r²SCAN+rVV10 refined 1.", "barrier_meV_per_formula_unit": {"r²SCAN+rVV10": 105.3, "r²SCAN": 99.6, "PBEsol": 97.7, "LDA": 104.4, "HSE06": 96.2}, "r²SCAN+rVV10": {"barrier_eV_per_cell": 5.05, "barrier_over_the_lowest_uniform_one": 0.34, "columns_at_the_top": {"under a fifth of the way": 7, "on their way": 1, "over four fifths of the way": 16}}, "top": {"r²SCAN+rVV10": {"a_A": 3.224, "c_A": 5.252, "c_over_a": 1.629, "mean_u": 0.5462, "least_and_most_buckling_of_a_column_A": [-0.69, 0.71], "volume_per_cation_site_A3": 23.64, "by_element": {"Ga": {"coordination": 3.9, "bond_A": 1.94, "bader_charge_e": 1.67}, "Zn": {"coordination": 3.8, "bond_A": 2.014, "bader_charge_e": 1.12}, "Ti": {"coordination": 3.9, "bond_A": 1.925, "bader_charge_e": 2.04}, "N": {"coordination": 3.9, "bond_A": 1.948, "bader_charge_e": -1.64}}}, "gap_eV": {"r²SCAN+rVV10": 1.61, "HSE06": 2.51}}}, "changes": {"from": "GaN, stress-free", "the barrier to uniform reversal by the layered hexagonal structure, in meV per formula unit": {"r²SCAN+rVV10": -184.8, "r²SCAN": -180.8, "PBEsol": -181.2, "LDA": -192.9, "HSE06": -177.1, "methods_agree_on_the_sign": "yes"}, "the barrier on the lowest free path found, in meV per formula unit": {"r²SCAN+rVV10": -20.9, "r²SCAN": -20.4, "PBEsol": -20.8, "LDA": -22.2, "HSE06": -20.2, "methods_agree_on_the_sign": "yes"}, "the polarisation that reverses by the layered hexagonal structure, in μC/cm²": {"r²SCAN+rVV10": -4.1, "r²SCAN": -3.9, "PBEsol": -3.7, "LDA": -4.0, "methods_agree_on_the_sign": "yes"}}, "r²SCAN+rVV10_structure_at_the_top_by_the_layered_hexagonal_structure": {"cell_A": [[10.037, 0.0, 0.0], [0.0, 11.59, 0.0], [0.0, 0.0, 9.212]], "fractional_positions": {"Ga": "0.9994 0.0026 0.9695; 0.1693 0.2493 0.9722; 0.0024 0.1651 0.2188; 0.9945 0.0001 0.4688; 0.1672 0.2490 0.4663; 0.0023 0.1680 0.7197; 0.1628 0.4150 0.7178; 0.9965 0.6718 0.2179; 0.1687 0.9202 0.2197; 0.9990 0.4997 0.4617; 0.9948 0.6661 0.7205; 0.1668 0.9203 0.7196; 0.3341 0.1644 0.2257; 0.4978 0.4121 0.2201; 0.4995 0.2488 0.4822; 0.3347 0.5029 0.9554; 0.5035 0.7500 0.9564; 0.4990 0.9199 0.2137; 0.5069 0.7528 0.4837; 0.5011 0.9196 0.7264; 0.8332 0.2464 0.9652; 0.6631 0.1649 0.2186; 0.6667 0.9978 0.4678; 0.8321 0.2472 0.4743; 0.6669 0.1636 0.7219; 0.8358 0.4154 0.7190; 0.6633 0.4975 0.9576; 0.8317 0.9207 0.2060; 0.6668 0.4991 0.4827; 0.8295 0.7540 0.4705; 0.6731 0.6676 0.7254; 0.8323 0.9193 0.7324", "Zn": "0.1705 0.4151 0.2201; 0.3351 0.0005 0.9658; 0.3373 0.0005 0.4739; 0.3300 0.1618 0.7111; 0.5006 0.4151 0.7210; 0.3359 0.6704 0.7194; 0.6653 0.9995 0.9712; 0.8308 0.7527 0.9660", "Ti": "0.0033 0.4997 0.9780; 0.1670 0.7523 0.9613; 0.1637 0.7520 0.4776; 0.4963 0.2489 0.9560; 0.3373 0.6655 0.2223; 0.3339 0.4997 0.4845; 0.8300 0.4129 0.2197; 0.6679 0.6655 0.2144", "N": "0.0013 0.9993 0.2204; 0.1654 0.2472 0.2165; 0.9986 0.1672 0.4679; 0.1640 0.4195 0.4744; 0.0009 0.0020 0.7183; 0.1620 0.2531 0.7221; 0.0003 0.1686 0.9710; 0.1688 0.4207 0.9635; 0.9936 0.5040 0.2085; 0.1658 0.7495 0.2198; 0.9981 0.6650 0.4658; 0.1565 0.9094 0.4691; 0.9969 0.5012 0.7307; 0.1602 0.7501 0.7195; 0.0050 0.6644 0.9722; 0.1586 0.9105 0.9701; 0.3313 0.9984 0.2203; 0.5011 0.2494 0.2113; 0.3341 0.1743 0.4586; 0.5005 0.4175 0.4617; 0.3326 0.9922 0.7195; 0.5042 0.2472 0.7298; 0.3350 0.1724 0.9799; 0.4961 0.4200 0.9791; 0.3383 0.5048 0.2316; 0.5040 0.7466 0.2212; 0.3355 0.6694 0.4558; 0.5049 0.9114 0.4624; 0.3282 0.5005 0.7073; 0.5093 0.7496 0.7205; 0.3351 0.6676 0.9846; 0.5017 0.9092 0.9776; 0.6673 0.0015 0.2332; 0.8329 0.2490 0.2188; 0.6661 0.1694 0.4698; 0.8345 0.4162 0.4592; 0.6675 0.0002 0.7059; 0.8337 0.2515 0.7212; 0.6665 0.1712 0.9709; 0.8333 0.4160 0.9809; 0.6670 0.4956 0.2205; 0.8312 0.7522 0.2283; 0.6669 0.6624 0.4579; 0.8341 0.9166 0.4692; 0.6748 0.5022 0.7205; 0.8344 0.7510 0.7096; 0.6640 0.6603 0.9827; 0.8385 0.9198 0.9689"}}, "run_times": ["one route's r²SCAN+rVV10 relaxations and elastic bands in our DFT code, with starts and steps from PET-MAD (96 atoms): 795 s on 8 vCPUs (AMD EPYC).", "a search for paths with PET-MAD, and its r²SCAN+rVV10 saddles in our DFT code, 2 runs (96 atoms): 3,014 to 5,820 s each on 16 vCPUs (AMD EPYC).", "r²SCAN+rVV10 single points in our DFT code, with a search for lower electronic states and Bader charges (96 atoms): 612 s on 16 vCPUs (AMD EPYC).", "the phases, bands and saddle relaxed again in r²SCAN, in our DFT code, with steps from PET-MAD (96 atoms): 630 s on 8 vCPUs (AMD EPYC).", "r²SCAN single points in our DFT code, with a search for lower electronic states (96 atoms): 228 s on 16 vCPUs (AMD EPYC).", "the phases, bands and saddle relaxed again in PBEsol, in our DFT code, with steps from PET-MAD (96 atoms): 452 s on 8 vCPUs (AMD EPYC).", "PBEsol single points in our DFT code, with a search for lower electronic states (96 atoms): 66 s on 16 vCPUs (AMD EPYC).", "the phases, bands and saddle relaxed again in LDA, in our DFT code, with steps from PET-MAD (96 atoms): 417 s on 8 vCPUs (AMD EPYC).", "LDA single points in our DFT code, with a search for lower electronic states (96 atoms): 214 s on 16 vCPUs (AMD EPYC).", "HSE06 single points in our DFT code, with a search for lower electronic states (96 atoms): 99 s on one H200.", "r²SCAN+rVV10 single points in our DFT code, with a search for lower electronic states and Berry phases (96 atoms): 520 s on 16 vCPUs (AMD EPYC).", "r²SCAN single points in our DFT code, with a search for lower electronic states and Berry phases (96 atoms): 335 s on 16 vCPUs (AMD EPYC).", "PBEsol single points in our DFT code, with a search for lower electronic states and Berry phases (96 atoms): 159 s on 16 vCPUs (AMD EPYC).", "LDA single points in our DFT code, with a search for lower electronic states and Berry phases (96 atoms): 104 s on 16 vCPUs (AMD EPYC)."]}